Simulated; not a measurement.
{"formula": "SmAgSi", "space_group": "P-62m", "property": "Bader charges", "method": {"name": "r²SCAN, with Bader's analysis of the density", "program": "our DFT code", "known_error": "In our tests on ten compounds of lanthanides with 4f in the core, our DFT code's charge on the lanthanide was 0.03 to 0.08 e higher than VASP's, and no other element's differed by more."}, "notes": ["Sites are numbered by element in the order of the structure's list, and are given only where an element's atoms differ by 0.05 e or more.", "A Bader charge is not an oxidation state: in a salt it's usually smaller, and in an alloy it also counts how the atoms share the space.", "Our own script averages the atoms' charges, and gives any maximum of the density on a bond between two like atoms of a non-metal or metalloid to those atoms.", "Electrons between the atoms, as in an electride, count as an atom's unless the density has a maximum there.", "The remaining notes are on the crystal's structure and ground state.", "Sm is calculated as trivalent, with its 4f electrons held in the core, so their moment and levels are left out. Its PAW file is pslibrary's, regenerated with an added f projector that was set by agreement with VASP."], "values": {"mean_charges_e": {"Sm": 1.5, "Ag": -0.44, "Si": -1.06}, "charges_of_unlike_sites_e": {"Si1": -0.76, "Si2": -1.21}, "mean_basin_volumes_Å3": {"Sm": 18.9, "Ag": 20.9, "Si": 22.9}}, "structure": {"cell": {"a": 7.14, "c": 4.259}, "sites": [["Sm", "3f", 0.4163, 0, 0], ["Ag", "3g", 0.7516, 0, 0.5], ["Si", "1a", 0, 0, 0], ["Si", "2d", "1/3", "2/3", 0.5]], "relaxed_in": "r²SCAN", "starting_structure": "a calculated one from the Materials Project"}, "ground_state": {"method": "r²SCAN", "program": "our DFT code", "energy_above_hull_meV_per_atom": 0, "magnetic_order_without_4f_moments": "none"}, "run_times": {"this_property": ["Our DFT code, r²SCAN single point with Bader charges (9 atoms, 588 k-points): 29 s on 4 vCPUs (AMD EPYC)."]}}